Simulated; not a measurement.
{"material": "amorphous AlGaO₃ on GaAs", "family": "amorphous insulators on silicon, germanium and other cubic channels", "design": {"channel": "GaAs", "host": "Al", "guest": "Ga", "share": 0.5, "nitrogen": 0}, "what": "one periodic stack of amorphous AlGaO₃ and GaAs(001), with two interfaces", "formula": "Al31Ga79As40O105", "method": "A stack is periodic, with two abrupt interfaces on GaAs(001), and has no native oxide, interlayer, hydrogen or fixed charge. Both of the channel's faces end in Ga. The insulator has just enough extra anions to take the electrons of the faces' cut bonds. The insulator was melted and quenched between the faces by the learned potential PET-MAD, with every mass set to 25 u, under restraints that keep the channel whole, its back bonds free of anions, the anions apart and the film unpolarised. Then r²SCAN relaxed it for up to about eight steps at one k-point, with the channel's inner planes held, and lined up the two sides by the potentials at their atoms. The insulator's edges are medians over 6 cells of the glass alone, which PET-MAD quenched and r²SCAN relaxed. They are from PBE0 with 1/ε∞ of exact exchange, in one snapshot of PET-MAD's zero-point and 300 K vibrations. The channel's edges are HSE06's at r²SCAN's lattice, with the valence edge raised as spin–orbit coupling raises r²SCAN's. The code is our DFT code, but for the channel's lattice and spin–orbit shift and the glass's ε∞, which are VASP's.", "check_against_measurements": {"summary": "This method failed its check, against internal photoemission from one group on 12 channels and photoemission from seven groups on silicon. Between channels, a change in the insulator's conduction edge over the channel's valence edge was 0.68 eV off (root mean square), where 0.5 was allowed and predicting no change gives 0.70. A change of insulator was 0.69 eV off for electrons, against 0.64, and 0.87 for holes, against 0.92. Without silica, both were about twice as far off as predicting no change. Against internal photoemission, the conduction edges of insulators other than silica lay 0.5 eV too low on silicon, on average, and 0.5 eV too high on germanium. Barriers for holes were 0.7 eV too high on average, and Al₂O₃'s and HfO₂'s on silicon 0.9 to 2.3 eV too high. Nine of the alloy channels weren't compared, SiGe among them. The channel's gap, which the barrier for electrons subtracts, is unchecked, as are the density, the permittivity and the bonds.", "properties": {}}, "caveats": ["The potential feels no long-range field, and it sets where the ions near the interface end up, and so the interface's dipole. Melting eight pairs again in r²SCAN moved their mean barriers by up to 0.7 eV, and the standard errors leave that out.", "A stack has a gap if r²SCAN gives it over 0.3 eV at its one k-point. The others are averaged in, and the mean is unsound if they are the majority.", "By our own rule, a cell is partly crystallised if its cations' strongest Bragg peak is over half a perfect crystal's. Glassy ones have 0.15 to 0.4 of it, and some lie between.", "The hybrid's gaps of these glasses can miss those of real films by about 2 eV either way. Silica's is 9.9 eV against a measured 8.9 (Afanas'ev and Stesmans, 2000)."], "against_photoemission": "This very pair wasn't compared. In the check's Al₂O₃ on GaAs, the insulator's conduction edge over the channel's valence edge is 0.12 eV below one group's measured value, and the barrier for holes is 1.19 eV above what follows from that group's gap of the insulator. In the check's AlLaO₃ on GaAs, the insulator's conduction edge over the channel's valence edge is 0.48 eV above one group's measured value, and the barrier for holes is 0.13 eV below what follows from that group's gap of the insulator. This design may miss by another amount.", "this_stack": {"electron_barrier_ev": 1.253, "hole_barrier_ev": 3.343, "r2scan_gap_at_one_k_point_ev": 0.113}, "mean_of_all_stacks": {"electron_barrier_ev": 0.803, "hole_barrier_ev": 3.793, "percent_with_a_gap": 90.0}, "partly_crystallised": false, "strongest_bragg_peak_of_the_cations": 0.231, "mean_atom_of_the_channel_faces": {"bonds_to_insulator_anions": 2.062, "bonds_to_insulator_cations": 0.25, "bonds_along_the_face": 0.0, "share_with_under_four_bonds": 0.125}, "largest_force_left_ev_angstrom": 0.626, "quench_ps": 13.8, "structure_from_learned_potential": {"lattice_angstrom": [[11.336, 0.0, 0.0], [0.0, 11.336, 0.0], [0.0, 0.0, 32.581]], "sites_fractional": [["Ga", 0.9641, 0.0061, 0.4331], ["Ga", 0.2899, 0.2889, 0.4325], ["Ga", 0.0436, 0.5565, 0.4435], ["Ga", 0.2387, 0.7814, 0.4367], ["Ga", 0.4738, 0.9746, 0.4315], ["Ga", 0.7334, 0.2834, 0.4458], ["Ga", 0.5016, 0.5208, 0.4231], ["Ga", 0.7311, 0.7212, 0.4321], ["As", 0.1277, 0.3901, 0.3982], ["As", 0.38, 0.1309, 0.39], ["As", 0.1139, 0.8942, 0.3915], ["As", 0.3623, 0.6473, 0.3899], ["As", 0.6275, 0.3818, 0.3879], ["As", 0.8593, 0.1482, 0.3921], ["As", 0.6247, 0.8708, 0.3916], ["As", 0.8865, 0.625, 0.3931], ["Ga", 0.9991, 0.2537, 0.3506], ["Ga", 0.2502, 0.0051, 0.3483], ["Ga", 0.0017, 0.756, 0.3489], ["Ga", 0.2509, 0.5048, 0.3493], ["Ga", 0.506, 0.2527, 0.3468], ["Ga", 0.7536, 0.006, 0.3498], ["Ga", 0.4996, 0.7534, 0.3469], ["Ga", 0.7588, 0.5015, 0.3483], ["As", 0.125, 0.125, 0.3045], ["As", 0.375, 0.375, 0.3045], ["As", 0.125, 0.625, 0.3045], ["As", 0.375, 0.875, 0.3045], ["As", 0.625, 0.125, 0.3045], ["As", 0.875, 0.375, 0.3045], ["As", 0.625, 0.625, 0.3045], ["As", 0.875, 0.875, 0.3045], ["Ga", 0.0, 0.0, 0.261], ["Ga", 0.25, 0.25, 0.261], ["Ga", 0.0, 0.5, 0.261], ["Ga", 0.25, 0.75, 0.261], ["Ga", 0.5, 0.0, 0.261], ["Ga", 0.75, 0.25, 0.261], ["Ga", 0.5, 0.5, 0.261], ["Ga", 0.75, 0.75, 0.261], ["As", 0.125, 0.375, 0.2175], ["As", 0.375, 0.125, 0.2175], ["As", 0.125, 0.875, 0.2175], ["As", 0.375, 0.625, 0.2175], ["As", 0.625, 0.375, 0.2175], ["As", 0.875, 0.125, 0.2175], ["As", 0.625, 0.875, 0.2175], ["As", 0.875, 0.625, 0.2175], ["Ga", 0.0, 0.25, 0.174], ["Ga", 0.25, 0.0, 0.174], ["Ga", 0.0, 0.75, 0.174], ["Ga", 0.25, 0.5, 0.174], ["Ga", 0.5, 0.25, 0.174], ["Ga", 0.75, 0.0, 0.174], ["Ga", 0.5, 0.75, 0.174], ["Ga", 0.75, 0.5, 0.174], ["As", 0.125, 0.125, 0.1305], ["As", 0.375, 0.375, 0.1305], ["As", 0.125, 0.625, 0.1305], ["As", 0.375, 0.875, 0.1305], ["As", 0.625, 0.125, 0.1305], ["As", 0.875, 0.375, 0.1305], ["As", 0.625, 0.625, 0.1305], ["As", 0.875, 0.875, 0.1305], ["Ga", 0.0001, 0.9953, 0.0871], ["Ga", 0.251, 0.2577, 0.0849], ["Ga", 0.9909, 0.505, 0.085], ["Ga", 0.255, 0.7469, 0.088], ["Ga", 0.5016, 0.9992, 0.0864], ["Ga", 0.7438, 0.2579, 0.0863], ["Ga", 0.5019, 0.4929, 0.085], ["Ga", 0.7584, 0.7423, 0.0868], ["As", 0.129, 0.3926, 0.0406], ["As", 0.3899, 0.1374, 0.0416], ["As", 0.1279, 0.8649, 0.0448], ["As", 0.3814, 0.6294, 0.0451], ["As", 0.6157, 0.361, 0.0385], ["As", 0.8733, 0.1236, 0.0445], ["As", 0.6256, 0.8648, 0.0463], ["As", 0.8892, 0.6403, 0.0386], ["Ga", 0.0334, 0.2244, 0.0112], ["Ga", 0.242, 0.0161, 0.0109], ["Ga", 0.1419, 0.7916, 0.9724], ["Ga", 0.2593, 0.5331, 0.9941], ["Ga", 0.5076, 0.1985, 0.9789], ["Ga", 0.7454, 0.9921, 0.0058], ["Ga", 0.5194, 0.7318, 0.9975], ["Ga", 0.7169, 0.5366, 0.014], ["O", 0.7902, 0.9045, 0.7113], ["O", 0.5723, 0.8338, 0.8325], ["Ga", 0.8023, 0.9192, 0.6544], ["Al", 0.3647, 0.9501, 0.5098], ["O", 0.3979, 0.4138, 0.4484], ["Al", 0.6599, 0.5946, 0.5075], ["O", 0.9987, 0.6431, 0.8117], ["O", 0.2162, 0.9285, 0.5192], ["O", 0.8333, 0.3401, 0.9217], ["Al", 0.3939, 0.5829, 0.6448], ["Ga", 0.6418, 0.1007, 0.5022], ["O", 0.1274, 0.3767, 0.6002], ["O", 0.3667, 0.6705, 0.8332], ["Al", 0.5044, 0.0925, 0.5793], ["O", 0.1351, 0.1606, 0.5536], ["Al", 0.9088, 0.5084, 0.804], ["O", 0.9971, 0.7289, 0.7336], ["O", 0.6189, 0.1751, 0.5539], ["O", 0.3183, 0.2259, 0.4832], ["O", 0.4324, 0.818, 0.5342], ["O", 0.142, 0.6793, 0.4665], ["Ga", 0.035, 0.2619, 0.5819], ["O", 0.727, 0.1207, 0.6711], ["O", 0.6327, 0.0449, 0.8267], ["Ga", 0.3994, 0.9346, 0.9307], ["O", 0.0046, 0.473, 0.7616], ["O", 0.7842, 0.1545, 0.4823], ["O", 0.0339, 0.5606, 0.6572], ["O", 0.7765, 0.5142, 0.5367], ["Al", 0.7841, 0.4456, 0.7222], ["Ga", 0.6469, 0.4331, 0.8127], ["O", 0.5589, 0.9513, 0.5874], ["O", 0.7804, 0.9229, 0.9528], ["O", 0.9322, 0.7021, 0.8957], ["O", 0.5872, 0.2495, 0.4752], ["Al", 0.3125, 0.6993, 0.7833], ["Al", 0.5749, 0.1294, 0.6705], ["O", 0.3851, 0.5942, 0.5894], ["O", 0.3916, 0.565, 0.908], ["O", 0.6522, 0.3981, 0.6983], ["Ga", 0.5779, 0.1961, 0.8271], ["O", 0.7411, 0.3322, 0.625], ["O", 0.3522, 0.9201, 0.8698], ["Al", 0.5192, 0.8826, 0.6341], ["O", 0.3789, 0.0783, 0.55], ["O", 0.0774, 0.3051, 0.8971], ["Ga", 0.2792, 0.4577, 0.7221], ["O", 0.5481, 0.9464, 0.7499], ["O", 0.9256, 0.4606, 0.8522], ["Ga", 0.234, 0.2174, 0.7799], ["O", 0.1932, 0.2524, 0.8334], ["O", 0.2084, 0.1, 0.9007], ["O", 0.6606, 0.8231, 0.6421], ["O", 0.0007, 0.5414, 0.4993], ["O", 0.5333, 0.4938, 0.5187], ["Ga", 0.4289, 0.0231, 0.7255], ["O", 0.3431, 0.3348, 0.8918], ["O", 0.2945, 0.4775, 0.6626], ["Ga", 0.7259, 0.6848, 0.6673], ["Al", 0.5196, 0.6948, 0.8176], ["O", 0.7691, 0.7141, 0.4875], ["Ga", 0.3524, 0.1717, 0.8945], ["Al", 0.0671, 0.6207, 0.7635], ["Ga", 0.0463, 0.7658, 0.6058], ["O", 0.1675, 0.7116, 0.5644], ["O", 0.4439, 0.1274, 0.8498], ["Al", 0.8321, 0.8561, 0.496], ["O", 0.9504, 0.184, 0.6246], ["O", 0.2404, 0.9351, 0.958], ["O", 0.0669, 0.2132, 0.7636], ["O", 0.827, 0.5821, 0.7015], ["Al", 0.0224, 0.3372, 0.7335], ["O", 0.6525, 0.3205, 0.855], ["Al", 0.9172, 0.1603, 0.51], ["Al", 0.669, 0.0131, 0.9291], ["O", 0.9384, 0.3022, 0.5345], ["Ga", 0.8923, 0.8409, 0.9174], ["Ga", 0.0709, 0.9786, 0.5338], ["O", 0.4445, 0.4906, 0.7299], ["O", 0.8798, 0.7618, 0.6526], ["O", 0.635, 0.0892, 0.9762], ["Al", 0.2891, 0.6393, 0.8792], ["Ga", 0.0507, 0.6917, 0.5218], ["Ga", 0.4952, 0.3342, 0.7352], ["Ga", 0.7316, 0.9123, 0.8222], ["O", 0.9382, 0.1978, 0.8447], ["O", 0.0324, 0.8838, 0.944], ["O", 0.4123, 0.1073, 0.9424], ["Al", 0.9328, 0.3374, 0.8819], ["O", 0.7401, 0.5739, 0.6243], ["Ga", 0.6869, 0.2962, 0.9107], ["Ga", 0.1981, 0.3812, 0.8712], ["O", 0.1816, 0.6424, 0.9616], ["O", 0.0204, 0.0774, 0.4808], ["O", 0.3239, 0.3276, 0.7548], ["Ga", 0.3256, 0.7471, 0.5704], ["Al", 0.9603, 0.6645, 0.6844], ["O", 0.2944, 0.9242, 0.7065], ["Al", 0.7919, 0.623, 0.5766], ["Al", 0.6615, 0.8506, 0.7388], ["Al", 0.6448, 0.4604, 0.6448], ["O", 0.3697, 0.6898, 0.6851], ["O", 0.6229, 0.619, 0.9808], ["O", 0.1234, 0.7732, 0.6555], ["O", 0.0506, 0.9256, 0.5914], ["Al", 0.2143, 0.8931, 0.8444], ["O", 0.6565, 0.695, 0.5545], ["O", 0.9385, 0.6785, 0.5724], ["O", 0.8479, 0.8991, 0.4451], ["O", 0.8157, 0.9265, 0.873], ["O", 0.3745, 0.8235, 0.6203], ["O", 0.3436, 0.4115, 0.9743], ["O", 0.1402, 0.3755, 0.7028], ["O", 0.5718, 0.3084, 0.7844], ["Al", 0.0447, 0.6508, 0.865], ["O", 0.9794, 0.8394, 0.5135], ["O", 0.8341, 0.3964, 0.4629], ["O", 0.6057, 0.5754, 0.8264], ["O", 0.3839, 0.3399, 0.5467], ["O", 0.2339, 0.8341, 0.7917], ["O", 0.1708, 0.7579, 0.8703], ["O", 0.5272, 0.1849, 0.6224], ["O", 0.4967, 0.9941, 0.6695], ["O", 0.8651, 0.9971, 0.7936], ["Ga", 0.8309, 0.2384, 0.6598], ["O", 0.0425, 0.9699, 0.7478], ["Al", 0.8882, 0.4356, 0.5104], ["O", 0.9946, 0.082, 0.9073], ["Al", 0.5036, 0.9672, 0.8525], ["O", 0.54, 0.5722, 0.6613], ["Al", 0.1113, 0.026, 0.9378], ["O", 0.1198, 0.1116, 0.9847], ["O", 0.5511, 0.952, 0.9045], ["Al", 0.4951, 0.6363, 0.7156], ["O", 0.5456, 0.3219, 0.9385], ["Ga", 0.463, 0.3394, 0.494], ["Ga", 0.9218, 0.0216, 0.6059], ["O", 0.1674, 0.5394, 0.8678], ["O", 0.1143, 0.0208, 0.8319], ["O", 0.6116, 0.6072, 0.4535], ["O", 0.4905, 0.1851, 0.7115], ["O", 0.7217, 0.1344, 0.901], ["O", 0.7077, 0.9348, 0.5184], ["O", 0.8858, 0.3261, 0.7064], ["Ga", 0.0014, 0.0801, 0.7916], ["Ga", 0.1358, 0.4452, 0.6491], ["O", 0.4572, 0.7029, 0.7651], ["O", 0.6288, 0.7166, 0.7135], ["O", 0.2197, 0.5979, 0.7564], ["O", 0.5066, 0.0144, 0.4863], ["Al", 0.0948, 0.1573, 0.8682], ["Al", 0.6262, 0.2789, 0.5945], ["Ga", 0.5971, 0.8439, 0.5456], ["Ga", 0.2802, 0.2064, 0.5377], ["Ga", 0.8599, 0.0846, 0.8767], ["Al", 0.4547, 0.4718, 0.5646], ["O", 0.2995, 0.0742, 0.7637], ["O", 0.3541, 0.8836, 0.4559], ["O", 0.9167, 0.0611, 0.5507], ["O", 0.7796, 0.4571, 0.778], ["Al", 0.4182, 0.4276, 0.9287], ["O", 0.7604, 0.8066, 0.78], ["Ga", 0.1994, 0.9471, 0.7513], ["O", 0.4305, 0.8091, 0.9619], ["Ga", 0.9028, 0.8725, 0.7526], ["Ga", 0.2723, 0.8114, 0.6672], ["O", 0.5538, 0.4153, 0.6007]]}, "structure_after_r2scan": {"lattice_angstrom": [[11.336, 0.0, 0.0], [0.0, 11.336, 0.0], [0.0, 0.0, 32.581]], "sites_fractional": [["Ga", 0.964, 0.0014, 0.4357], ["Ga", 0.2868, 0.2847, 0.4333], ["Ga", 0.0398, 0.5512, 0.4435], ["Ga", 0.2372, 0.7763, 0.437], ["Ga", 0.4702, 0.971, 0.4327], ["Ga", 0.7284, 0.2769, 0.4487], ["Ga", 0.4984, 0.5152, 0.4251], ["Ga", 0.7268, 0.7157, 0.433], ["As", 0.1252, 0.3874, 0.3987], ["As", 0.3777, 0.128, 0.3909], ["As", 0.1124, 0.8925, 0.3917], ["As", 0.3615, 0.6427, 0.39], ["As", 0.6278, 0.3767, 0.3885], ["As", 0.8607, 0.1431, 0.3918], ["As", 0.6222, 0.8688, 0.393], ["As", 0.884, 0.6228, 0.3937], ["Ga", 0.9994, 0.2539, 0.3509], ["Ga", 0.2493, 0.0037, 0.3486], ["Ga", 0.9994, 0.7538, 0.3494], ["Ga", 0.2485, 0.5015, 0.3495], ["Ga", 0.5034, 0.2495, 0.3475], ["Ga", 0.7508, 0.0023, 0.3503], ["Ga", 0.4988, 0.7521, 0.3476], ["Ga", 0.7578, 0.5002, 0.3488], ["As", 0.125, 0.125, 0.3045], ["As", 0.375, 0.375, 0.3045], ["As", 0.125, 0.625, 0.3045], ["As", 0.375, 0.875, 0.3045], ["As", 0.625, 0.125, 0.3045], ["As", 0.875, 0.375, 0.3045], ["As", 0.625, 0.625, 0.3045], ["As", 0.875, 0.875, 0.3045], ["Ga", 0.0, 0.0, 0.261], ["Ga", 0.25, 0.25, 0.261], ["Ga", 0.0, 0.5, 0.261], ["Ga", 0.25, 0.75, 0.261], ["Ga", 0.5, 0.0, 0.261], ["Ga", 0.75, 0.25, 0.261], ["Ga", 0.5, 0.5, 0.261], ["Ga", 0.75, 0.75, 0.261], ["As", 0.125, 0.375, 0.2175], ["As", 0.375, 0.125, 0.2175], ["As", 0.125, 0.875, 0.2175], ["As", 0.375, 0.625, 0.2175], ["As", 0.625, 0.375, 0.2175], ["As", 0.875, 0.125, 0.2175], ["As", 0.625, 0.875, 0.2175], ["As", 0.875, 0.625, 0.2175], ["Ga", 0.0, 0.25, 0.174], ["Ga", 0.25, 0.0, 0.174], ["Ga", 0.0, 0.75, 0.174], ["Ga", 0.25, 0.5, 0.174], ["Ga", 0.5, 0.25, 0.174], ["Ga", 0.75, 0.0, 0.174], ["Ga", 0.5, 0.75, 0.174], ["Ga", 0.75, 0.5, 0.174], ["As", 0.125, 0.125, 0.1305], ["As", 0.375, 0.375, 0.1305], ["As", 0.125, 0.625, 0.1305], ["As", 0.375, 0.875, 0.1305], ["As", 0.625, 0.125, 0.1305], ["As", 0.875, 0.375, 0.1305], ["As", 0.625, 0.625, 0.1305], ["As", 0.875, 0.875, 0.1305], ["Ga", 0.9991, 0.9957, 0.0868], ["Ga", 0.2506, 0.2565, 0.0849], ["Ga", 0.9907, 0.5049, 0.085], ["Ga", 0.2563, 0.7451, 0.0884], ["Ga", 0.5016, 0.9982, 0.0869], ["Ga", 0.7451, 0.2559, 0.086], ["Ga", 0.5049, 0.4902, 0.0855], ["Ga", 0.7596, 0.7406, 0.087], ["As", 0.126, 0.3875, 0.0409], ["As", 0.3857, 0.131, 0.0417], ["As", 0.1236, 0.8593, 0.0464], ["As", 0.3795, 0.6228, 0.0462], ["As", 0.6161, 0.3586, 0.0385], ["As", 0.8697, 0.1189, 0.0432], ["As", 0.6212, 0.8595, 0.0477], ["As", 0.8897, 0.64, 0.0383], ["Ga", 0.0304, 0.22, 0.0103], ["Ga", 0.2376, 0.0081, 0.0112], ["Ga", 0.1337, 0.7813, 0.9743], ["Ga", 0.2564, 0.5237, 0.9958], ["Ga", 0.4992, 0.1826, 0.9788], ["Ga", 0.7412, 0.9828, 0.0061], ["Ga", 0.5161, 0.725, 0.9987], ["Ga", 0.7182, 0.5337, 0.015], ["O", 0.7815, 0.8946, 0.7129], ["O", 0.5613, 0.8172, 0.8347], ["Ga", 0.7984, 0.8986, 0.6558], ["Al", 0.3597, 0.9425, 0.5105], ["O", 0.394, 0.409, 0.4499], ["Al", 0.6584, 0.5877, 0.5087], ["O", 0.996, 0.6204, 0.8117], ["O", 0.2093, 0.9275, 0.5174], ["O", 0.8249, 0.3238, 0.9249], ["Al", 0.3906, 0.5627, 0.6471], ["Ga", 0.6382, 0.0915, 0.5034], ["O", 0.0761, 0.394, 0.6078], ["O", 0.3578, 0.6531, 0.8352], ["Al", 0.4972, 0.0821, 0.5802], ["O", 0.1331, 0.1642, 0.5585], ["Al", 0.9036, 0.4877, 0.806], ["O", 0.9771, 0.7155, 0.7379], ["O", 0.6116, 0.165, 0.5548], ["O", 0.3136, 0.2197, 0.4839], ["O", 0.4279, 0.8092, 0.5349], ["O", 0.1373, 0.675, 0.4658], ["Ga", 0.0249, 0.2585, 0.5857], ["O", 0.7187, 0.1049, 0.6713], ["O", 0.6239, 0.0286, 0.8285], ["Ga", 0.3898, 0.9217, 0.9314], ["O", 0.9989, 0.4466, 0.7647], ["O", 0.7807, 0.1469, 0.4836], ["O", 0.0493, 0.5459, 0.6889], ["O", 0.7757, 0.5092, 0.5375], ["Al", 0.7747, 0.4222, 0.7246], ["Ga", 0.6403, 0.4165, 0.8148], ["O", 0.5539, 0.9419, 0.588], ["O", 0.7721, 0.9072, 0.9544], ["O", 0.9257, 0.6894, 0.8963], ["O", 0.5825, 0.2415, 0.4759], ["Al", 0.3022, 0.6815, 0.7855], ["Al", 0.5667, 0.1153, 0.6718], ["O", 0.3827, 0.5808, 0.5916], ["O", 0.381, 0.551, 0.911], ["O", 0.6442, 0.374, 0.6998], ["Ga", 0.57, 0.1799, 0.8285], ["O", 0.7369, 0.3171, 0.6266], ["O", 0.3428, 0.9056, 0.8711], ["Al", 0.5136, 0.8714, 0.6343], ["O", 0.3722, 0.069, 0.5507], ["O", 0.0685, 0.2897, 0.8991], ["Ga", 0.2747, 0.4376, 0.7258], ["O", 0.5367, 0.9332, 0.7514], ["O", 0.9126, 0.4443, 0.8549], ["Ga", 0.2277, 0.1998, 0.7818], ["O", 0.1859, 0.235, 0.8355], ["O", 0.1982, 0.0848, 0.9019], ["O", 0.6536, 0.81, 0.6419], ["O", 0.9986, 0.5345, 0.4993], ["O", 0.5331, 0.4854, 0.5201], ["Ga", 0.4184, 0.0087, 0.7261], ["O", 0.3316, 0.3199, 0.8948], ["O", 0.2875, 0.4605, 0.665], ["Ga", 0.7073, 0.6678, 0.6675], ["Al", 0.5102, 0.6781, 0.8195], ["O", 0.767, 0.7079, 0.4882], ["Ga", 0.3412, 0.157, 0.8947], ["Al", 0.0575, 0.5964, 0.761], ["Ga", 0.0521, 0.7599, 0.6024], ["O", 0.1683, 0.7044, 0.5617], ["O", 0.4345, 0.1126, 0.8508], ["Al", 0.8288, 0.8498, 0.497], ["O", 0.9455, 0.1682, 0.6267], ["O", 0.2308, 0.9231, 0.9592], ["O", 0.0601, 0.1927, 0.7662], ["O", 0.8061, 0.5591, 0.7022], ["Al", 0.0177, 0.3152, 0.7353], ["O", 0.6411, 0.3054, 0.8574], ["Al", 0.912, 0.1547, 0.5121], ["Al", 0.6618, 0.9966, 0.9296], ["O", 0.9327, 0.2955, 0.5366], ["Ga", 0.8847, 0.827, 0.9186], ["Ga", 0.0666, 0.9739, 0.5348], ["O", 0.4402, 0.4742, 0.7311], ["O", 0.8657, 0.7412, 0.6566], ["O", 0.6272, 0.0747, 0.9767], ["Al", 0.2799, 0.6239, 0.8812], ["Ga", 0.0493, 0.6855, 0.5203], ["Ga", 0.4921, 0.3177, 0.7365], ["Ga", 0.7195, 0.8937, 0.8244], ["O", 0.9287, 0.1848, 0.8469], ["O", 0.0215, 0.8715, 0.9471], ["O", 0.4012, 0.0938, 0.9431], ["Al", 0.9231, 0.3213, 0.8845], ["O", 0.7351, 0.5588, 0.6242], ["Ga", 0.6789, 0.2804, 0.9126], ["Ga", 0.1881, 0.366, 0.8724], ["O", 0.1759, 0.6328, 0.9644], ["O", 0.0183, 0.0758, 0.4829], ["O", 0.3222, 0.3122, 0.76], ["Ga", 0.3268, 0.732, 0.5716], ["Al", 0.937, 0.6469, 0.6906], ["O", 0.2848, 0.9056, 0.7068], ["Al", 0.7894, 0.6153, 0.578], ["Al", 0.6514, 0.8403, 0.7398], ["Al", 0.643, 0.4439, 0.6466], ["O", 0.3663, 0.6737, 0.6856], ["O", 0.6239, 0.6175, 0.9825], ["O", 0.1257, 0.7465, 0.6511], ["O", 0.0509, 0.9207, 0.5923], ["Al", 0.2053, 0.8777, 0.8456], ["O", 0.6542, 0.6879, 0.5555], ["O", 0.9367, 0.6714, 0.5743], ["O", 0.8476, 0.8957, 0.4464], ["O", 0.8024, 0.9105, 0.8752], ["O", 0.3706, 0.812, 0.6206], ["O", 0.3406, 0.3999, 0.9778], ["O", 0.1428, 0.3392, 0.7058], ["O", 0.568, 0.2912, 0.7858], ["Al", 0.0372, 0.6364, 0.8653], ["O", 0.9756, 0.8326, 0.5148], ["O", 0.8306, 0.389, 0.4645], ["O", 0.5983, 0.5596, 0.8272], ["O", 0.3804, 0.3319, 0.5478], ["O", 0.2249, 0.8174, 0.7932], ["O", 0.1627, 0.7429, 0.8718], ["O", 0.5202, 0.1722, 0.6236], ["O", 0.489, 0.9799, 0.6705], ["O", 0.8584, 0.9788, 0.7969], ["Ga", 0.8246, 0.221, 0.6615], ["O", 0.034, 0.9519, 0.7491], ["Al", 0.8864, 0.4292, 0.5117], ["O", 0.985, 0.0646, 0.908], ["Al", 0.4936, 0.9518, 0.8537], ["O", 0.5391, 0.556, 0.6635], ["Al", 0.1016, 0.0131, 0.9392], ["O", 0.1146, 0.1031, 0.9856], ["O", 0.5413, 0.9386, 0.9057], ["Al", 0.4872, 0.6221, 0.7183], ["O", 0.5373, 0.3077, 0.9403], ["Ga", 0.459, 0.3317, 0.4951], ["Ga", 0.9163, 0.0088, 0.6073], ["O", 0.158, 0.5243, 0.8703], ["O", 0.1057, 0.0044, 0.8334], ["O", 0.6083, 0.6017, 0.4548], ["O", 0.481, 0.1695, 0.7126], ["O", 0.7143, 0.1194, 0.9024], ["O", 0.7044, 0.9274, 0.5194], ["O", 0.8797, 0.3066, 0.7083], ["Ga", 0.9948, 0.0604, 0.7927], ["Ga", 0.1243, 0.4347, 0.6579], ["O", 0.4474, 0.6859, 0.7673], ["O", 0.6175, 0.7073, 0.7144], ["O", 0.2131, 0.5782, 0.7584], ["O", 0.5027, 0.0068, 0.4877], ["Al", 0.0848, 0.1421, 0.8695], ["Al", 0.6204, 0.2654, 0.5964], ["Ga", 0.593, 0.8357, 0.546], ["Ga", 0.2761, 0.1996, 0.5383], ["Ga", 0.8504, 0.0683, 0.877], ["Al", 0.4546, 0.4611, 0.5658], ["O", 0.2897, 0.0562, 0.7643], ["O", 0.3519, 0.8776, 0.4565], ["O", 0.913, 0.053, 0.5521], ["O", 0.7732, 0.438, 0.78], ["Al", 0.4089, 0.4127, 0.9308], ["O", 0.7465, 0.793, 0.7811], ["Ga", 0.1911, 0.9279, 0.7519], ["O", 0.4209, 0.8013, 0.965], ["Ga", 0.8917, 0.8568, 0.755], ["Ga", 0.2684, 0.7933, 0.6672], ["O", 0.5485, 0.4015, 0.6029]]}, "definitions": "The barrier for holes is the channel's valence edge less the insulator's, and that for electrons is the insulator's conduction edge less the channel's. By our own rule, the glass's valence edge passes over one filled level for every 20 anions, which in oxides usually puts it 0.2 to 0.7 eV under the highest, and with nitrogen can put it further. Its conduction edge passes over up to as many empty levels that are spread over fewer than ten atoms.", "run_times": ["r²SCAN and HSE06 on the channel's crystal in our DFT code (8 atoms): 46 s on 16 vCPUs (Intel Xeon).", "melt, quench and vibrations of the glass with PET-MAD, 6 runs (125 atoms): 2,563 to 3,198 s each on 4 vCPUs (AMD EPYC).", "r²SCAN relaxation of the glass in our DFT code, 6 runs (125 atoms): 83 to 258 s each on 16 vCPUs (AMD EPYC).", "levels of the glass in our DFT code, once with HSE06 and twice with dielectric-dependent PBE0, 6 runs (125 atoms): 264 to 330 s each on 16 vCPUs (AMD EPYC).", "melt and quench of the insulator on the channel with PET-MAD, 10 runs (255 atoms): 643 to 1,716 s each on 16 vCPUs (AMD EPYC, Intel Xeon).", "r²SCAN relaxation of the stack in our DFT code, 10 runs (255 atoms): 198 to 668 s each on 16 vCPUs (AMD EPYC, Intel Xeon)."]}